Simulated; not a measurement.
{"formula": "Mg2ZnN2", "space_group": "I4/mmm", "property": "self-trapping of a carrier as a small polaron", "of": {"carrier": "electron"}, "method": {"name": "r²SCAN supercell at one k-point, searched from several distortions in PBEsol, with the carrier's self-interaction avoided by taking its energy from an orbital of the distorted, neutral cell and its forces from a run with a twentieth of it", "program": "VASP 6.6.1, with our DFT code for the permittivities", "known_error": "In 34 cases in oxides and halides, of which only three were free holes, it agreed with measurement on whether a carrier traps itself."}, "notes": ["A starting distortion around a single atom was calculated for Zn and Mg, and for no other element."], "values": {"trapping_energy_eV": 0.0}, "structure": {"cell": {"a": 3.128, "c": 12.132}, "sites": [["Mg", "4e", 0, 0, 0.3277], ["Zn", "2a", 0, 0, 0], ["N", "4e", 0, 0, 0.1504]], "relaxed_in": "r²SCAN", "starting_structure": "a calculated one, made by putting other elements into a structure from the Materials Project or the Crystallography Open Database and relaxing it with the learned potential PET-OMat"}, "ground_state": {"method": "r²SCAN", "program": "our DFT code", "energy_above_hull_meV_per_atom": 62, "magnetic_order": "none"}, "notes_on_the_results": {"notes": ["The supercell has 65 atoms, and its images lie 10.0 Å apart. In that cell, at one mean-value k-point, away from Γ, VASP relaxed three starting distortions with PBEsol, in which none bound the electron, and then the likeliest of them with r²SCAN. In r²SCAN, at that k-point, the undistorted cell's lowest empty orbital is 45% on Zn, 42% on N and 13% on Mg, counting only what lies within spheres about the atoms, which would miss much of it if it is s-like.", "No self-trapped electron was found. From the likeliest starting structure it spread too far to count as localised in both functionals, even when the forces that it exerts on the atoms were artificially increased. So the trapping energy is given as 0. A large polaron, wider than the cell, isn't ruled out.", "The remaining notes are on the crystal's structure and ground state.", "The crystal lies 62 meV per atom above another structure of this formula, one from our own calculations in space group I4/mmm too but with its atoms arranged differently.", "At its size, the gap in r²SCAN is typically 20 to 40% too narrow, by our tests, and can be under half the real one."]}, "run_times": {"this_property": ["Our DFT code, r²SCAN single point (5 atoms, 144 k-points): 3 s on 4 vCPUs (Intel Xeon Platinum 8488C).", "Our DFT code, r²SCAN DFPT Γ-point phonons, permittivity and Born charges with their ground state (5 atoms, 400 k-points, further k-points of its own for the field's response): 14 s on 16 vCPUs (AMD EPYC)."]}}